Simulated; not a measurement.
{"formula": "Co3Ir", "space_group": "Pmmn", "property": "magnetic ground state among collinear orders", "method": {"name": "r²SCAN", "program": "dft", "known_error": "On metals of V to Ni other than oxides and halides in our tests, it told rightly whether a magnet has a net moment or is an antiferromagnet in 82 of 96, made strong magnets' net moments 14% too large on average, and gave moments to 13 of 22 that have no magnetic order. Its competing phases and elements may have used any of our builds. Put on one zero, their energies agreed within 0.13 meV per atom in nine of ten, but about one magnetic run in fifty ended in another state."}, "notes": ["The moments are spins alone, and a site's is that within a sphere whose radius is about 0.4 of its atom's shortest bond.", "A label such as Co1 counts that element's sites, in the structure's order.", "The values with spin–orbit coupling rest on a further run, with no atom moved and the spins started along c. All the others leave it out.", "Moments that are too large can reverse the polarisation's sign, as they do in iron.", "r²SCAN puts the magnetic metals Cr, Fe and Co too low in energy beside many of their compounds, so one that has been made can seem unstable, most of all where that element is among its competing phases.", "In our tests r²SCAN made most magnetic metals' net moments too large, a few by over half. A weak moment can be several times too large, and even a large one may not be real.", "The magnetic orders were compared without spin–orbit coupling, which is strong on Ir, and can change which is lowest."], "caution": "Some of these results are doubtful; see the notes after them.", "values": {"magnetic_order": "ferromagnetic", "kind_of_order_is_decided_in_this_method": true, "net_moment_μB_per_formula_unit": 6.46, "magnetisation_T": 1.6, "site_moments_μB": {"Co1": 2.01, "Co2": 2.01, "Ir": 0.84}, "spin_polarisation_at_fermi_level_percent": -56, "with_spin_orbit": {"sizes_of_spin_moments_μB": {"Co": 2.01, "Ir": 0.81}, "net_spin_moment_μB_per_formula_unit": 6.44}, "without_it_on_the_same_k_points": {"sizes_of_spin_moments_μB": {"Co": 2.03, "Ir": 0.86}, "net_spin_moment_μB_per_formula_unit": 6.56}, "list_of_orders": [{"order": "parallel spins", "energy_meV_per_magnetic_atom": 0}, {"order": "spins opposed in none of the Co1–Co2 pairs at 2.50 Å, none of the Co2–Co2 pairs at 2.52 Å and 1/4 of the Co2–Ir pairs at 2.56 Å (0.3 μB on Ir)", "energy_meV_per_magnetic_atom": 96}, {"order": "spins opposed in none of the Co1–Co2 pairs at 2.50 Å, half of the Co2–Co2 pairs at 2.52 Å and 1/4 of the Co2–Ir pairs at 2.56 Å (0.4 μB on Ir)", "energy_meV_per_magnetic_atom": 142}, {"order": "spins opposed in all of the Co1–Co2 pairs at 2.50 Å, all of the Co2–Co2 pairs at 2.52 Å and 1/4 of the Co2–Ir pairs at 2.56 Å (0.6 μB on Ir)", "energy_meV_per_magnetic_atom": 164}]}, "structure": {"origin_choice": 2, "cell": {"a": 4.127, "b": 5.147, "c": 4.437}, "sites": [["Co", "2a", 0.25, 0.25, 0.1783], ["Co", "4e", 0.25, 0.4989, 0.6631], ["Ir", "2b", 0.25, 0.75, 0.165]], "relaxed_in": "r²SCAN", "starting_structure": "a calculated one from the Alexandria database"}, "ground_state": {"method": "r²SCAN", "program": "dft", "energy_above_hull_meV_per_atom": 19}, "notes_on_the_results": {"notes": ["By their coarse meshes of k-points, the list's energies can be several meV off.", "The polarisation is averaged over about 0.1 eV, and is negative since it favours the minority spin.", "This is the lowest state found from 26 collinear starts. The list's distances and energies, per Co, are from rougher runs with fewer k-points, on the structure relaxed from parallel spins. With the two compared states relaxed and with the full k-points, the best other state lies 71 meV per Co higher. The list leaves out further states, from +186 up.", "The best other state, which lay at +96 meV per Co in the rougher runs, has relaxed into a structure that differs from the ground state's by a strain of up to 2.2% and shifts of up to 0.06 Å. A start with parallel spins that is relaxed from there reaches no clearly lower form."]}}